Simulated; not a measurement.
{"formula": "LaAuTe2", "space_group": "Pbcm", "property": "effective masses", "method": {"name": "r²SCAN+rVV10 without spin–orbit coupling or phonons, as the bare bands' conductivity masses, averaged over each edge's carriers at 300 K", "program": "The DFT code and BoltzTraP2 26.3.1", "known_error": "In our tests against HSE06 with spin–orbit coupling, r²SCAN's mean masses were 8% off for the electrons of 12 semiconductors and 13% off for the holes of nine, which were mostly too light."}, "notes": ["A carrier's mass is the harmonic mean over directions.", "The distance to the next band is the least at one k-point, among the states within 0.1 eV of the edge.", "Spin–orbit coupling on its heavy atoms can change the masses markedly.", "Coordinates of k are in the reciprocal axes of the conventional cell.", "The remaining notes are on the crystal's structure and ground state.", "Without spin–orbit coupling, a narrow gap in r²SCAN+rVV10 of a compound of Sb, Te, Hg or Tl can be too wide as well as too narrow.", "With spin–orbit coupling a gap in r²SCAN+rVV10 is usually too narrow, so it needn't be nearer the real one than the gap without."], "values": {"electron_mass_mₑ": 0.25, "electron_masses_by_direction_mₑ": {"along c": 0.13, "along b": 0.42, "along a": 0.67}, "electron_density_of_states_mass_mₑ": 0.62, "effective_density_of_conduction_states_at_300_K_per_cm3": 1.2e+19, "conduction_bottom_at": "near k = (0, 0.02, 0.46)", "distance_to_the_next_conduction_band_eV": 0.0, "hole_mass_mₑ": 0.72, "hole_masses_by_direction_mₑ": {"along b": 0.45, "along a": 0.73, "along c": 1.7}, "hole_density_of_states_mass_mₑ": 0.82, "effective_density_of_valence_states_at_300_K_per_cm3": 1.9e+19, "valence_top_at": "Γ", "distance_to_the_next_valence_band_eV": 0.0}, "structure": {"cell": {"a": 6.837, "b": 8.085, "c": 8.445}, "sites": [["La", "4d", 0.1765, 0.0449, 0.25], ["Au", "4c", 0.4927, 0.25, 0], ["Te", "4c", 0.9083, 0.25, 0], ["Te", "4d", 0.3655, 0.4229, 0.25]], "relaxed_in": "r²SCAN+rVV10", "starting_structure": "a calculated one from the Open Quantum Materials Database"}, "ground_state": {"method": "r²SCAN+rVV10", "program": "dft", "energy_above_hull_meV_per_atom": 25, "magnetic_order": "none"}, "run_times": {"this_property": ["r²SCAN+rVV10 single point with band energies, 6 runs (16 atoms, 24 k-points): from 18 s (bands at 30 k-points) to 67 s (bands at 320 k-points) on 16 vCPUs (AMD EPYC), summing to 4.1 min.", "r²SCAN+rVV10 single point with band energies (16 atoms, 24 k-points, bands at 1 k-point): 25 s on 4 vCPUs (AMD EPYC).", "BoltzTraP2, band interpolation and Boltzmann transport (16 atoms, 6 bands, 661 irreducible k-points): 17 s on 4 vCPUs (AMD EPYC).", "Together these used 68 vCPU-minutes."]}}